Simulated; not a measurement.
{"formula": "LaNbO4", "space_group": "C2/c", "property": "formation and cohesive energy", "units": {"formation energy": "eV per atom", "cohesive energy": "eV per atom"}, "notes": ["The measured volume is a single paper's, mostly at room temperature, and other papers' can differ from it by 1 or 2%.", "These energies are for 0 K, without zero-point motion, and without spin–orbit coupling unless their method names it.", "The starting structure is a measured one from the Crystallography Open Database, with 12 atoms in the primitive cell.", "A method without structure_from relaxed the crystal itself. Its time sums all of its runs on this crystal, with any search of magnetic orders. A method with structure_from starts from that ground state, whose runs its time leaves out, and so does one with relaxed_again_from, which then relaxes the crystal by its own method. Runs on elements and free atoms, which many crystals share, are mostly left out too. Machines differ, so like runs' times can differ severalfold. K-points are counted before symmetry."], "calculated": {"the local density approximation": [{"method": "LDA", "program": "dft", "notes": ["Its PAW files were made for PBE, and in tests two programs' LDA formation energies typically differed by 0.01 eV per atom, and by 0.02 in oxides."], "values": {"formation energy": -3.473}, "volume_above_measured_percent": -5.5, "vCPU_hours": 0.04, "longest_run": "LDA relaxation (12 atoms, 60 k-points, 8 steps): 10 s on 4 vCPUs (Intel Xeon)"}], "GGAs": [{"method": "BLYP", "program": "dft", "values": {"formation energy": -3.326}, "volume_above_measured_percent": 7.5, "vCPU_hours": 0.086, "longest_run": "BLYP relaxation (12 atoms, 60 k-points, 8 steps): 15 s on 4 vCPUs (Intel Xeon)"}, {"method": "PBE", "program": "dft", "values": {"formation energy": -3.153}, "volume_above_measured_percent": 3.5, "vCPU_hours": 0.1, "longest_run": "PBE relaxation (12 atoms, 60 k-points, 7 steps): 15 s on 4 vCPUs (Intel Xeon)"}, {"method": "PBEsol", "program": "dft", "values": {"formation energy": -3.206}, "volume_above_measured_percent": -2.6, "vCPU_hours": 0.06, "longest_run": "PBEsol single point (12 atoms, 224 k-points): 13 s on 4 vCPUs (Intel Xeon)"}, {"method": "revPBE", "program": "dft", "values": {"formation energy": -3.011}, "volume_above_measured_percent": 6.0, "vCPU_hours": 0.071, "longest_run": "revPBE single point with band energies (12 atoms, 60 k-points, bands at 95 k-points): 14 s on 4 vCPUs (Intel Xeon)"}, {"method": "RPBE", "program": "dft", "values": {"formation energy": -3.007}, "volume_above_measured_percent": 6.9, "vCPU_hours": 0.074, "longest_run": "RPBE relaxation (12 atoms, 60 k-points, 9 steps): 14 s on 4 vCPUs (Intel Xeon)"}], "GGAs with dispersion forces": [{"method": "PBE+D3", "program": "dft", "values": {"formation energy": -3.184}, "volume_above_measured_percent": 0.0, "vCPU_hours": 0.056, "longest_run": "PBE+D3 relaxation (12 atoms, 60 k-points, 7 steps): 14 s on 4 vCPUs (Intel Xeon)"}, {"method": "revPBE+D3", "program": "dft", "values": {"formation energy": -3.076}, "volume_above_measured_percent": 1.3, "vCPU_hours": 0.082, "longest_run": "revPBE+D3 single point with band energies (12 atoms, 60 k-points, bands at 125 k-points): 15 s on 4 vCPUs (Intel Xeon)"}], "meta-GGAs": [{"method": "r²SCAN", "program": "dft", "values": {"formation energy": -3.425, "cohesive energy": 7.05}, "volume_above_measured_percent": 0.3, "vCPU_hours": 0.071, "longest_run": "r²SCAN single point with band energies (12 atoms, 60 k-points, bands at 119 k-points): 17 s on 4 vCPUs (Intel Xeon 6975P-C)"}, {"method": "r²SCAN+D3", "program": "dft", "values": {"formation energy": -3.443}, "volume_above_measured_percent": -1.0, "vCPU_hours": 0.078, "longest_run": "r²SCAN+D3 relaxation (12 atoms, 60 k-points, 7 steps): 13 s on 4 vCPUs (Intel Xeon)"}, {"method": "r²SCAN+D4", "program": "dft", "values": {"formation energy": -3.475}, "volume_above_measured_percent": -0.6, "vCPU_hours": 0.093, "longest_run": "r²SCAN+D4 relaxation (12 atoms, 60 k-points, 7 steps): 15 s on 4 vCPUs (Intel Xeon)"}, {"method": "r²SCAN+rVV10", "program": "dft", "values": {"formation energy": -3.47, "cohesive energy": 7.2}, "volume_above_measured_percent": -1.2, "vCPU_hours": 0.21, "longest_run": "r²SCAN+rVV10 single point (12 atoms, 224 k-points): 27 s on 16 vCPUs (Intel Xeon)"}], "hybrid functionals": [{"method": "B3LYP", "program": "dft", "values": {"formation energy": -3.479}, "volume_above_measured_percent": 4.6, "vCPU_hours": 0.25, "longest_run": "B3LYP relaxation (12 atoms, 3×3×3 k-mesh, 7 steps): 21 s on 16 vCPUs (AMD EPYC)"}, {"method": "HSE06", "program": "dft", "values": {"formation energy": -3.271}, "volume_above_measured_percent": 1.1, "vCPU_hours": 0.3, "longest_run": "HSE06 relaxation (12 atoms, 3×3×3 k-mesh, 12 steps): 36 s on 16 vCPUs (AMD EPYC)"}, {"method": "HSE06+D3", "program": "dft", "values": {"formation energy": -3.282}, "volume_above_measured_percent": -3.7, "vCPU_hours": 0.5, "longest_run": "HSE06+D3 relaxation (12 atoms, 3×3×3 k-mesh, 7 steps): 35 s on 16 vCPUs (Intel Xeon)"}, {"method": "HSEsol", "program": "dft", "values": {"formation energy": -3.337}, "volume_above_measured_percent": -3.7, "vCPU_hours": 0.8, "longest_run": "HSEsol relaxation (12 atoms, 3×3×3 k-mesh, 11 steps): 2.1 min on 16 vCPUs (AMD EPYC)"}, {"method": "PBE0", "program": "dft", "values": {"formation energy": -3.302}, "volume_above_measured_percent": -0.2, "vCPU_hours": 0.24, "longest_run": "PBE0 relaxation (12 atoms, 3×3×3 k-mesh, 6 steps): 17 s on 16 vCPUs (AMD EPYC)"}, {"method": "r²SCAN0", "program": "dft", "values": {"formation energy": -3.487}, "volume_above_measured_percent": -1.4, "vCPU_hours": 0.23, "longest_run": "r²SCAN0 relaxation (12 atoms, 3×3×3 k-mesh, 7 steps): 22 s on 16 vCPUs (AMD EPYC)"}, {"method": "r²SCANh", "program": "dft", "values": {"formation energy": -3.45}, "volume_above_measured_percent": -0.3, "vCPU_hours": 0.22, "longest_run": "r²SCANh relaxation (12 atoms, 3×3×3 k-mesh, 6 steps): 18 s on 16 vCPUs (AMD EPYC)"}]}, "notes_on_the_results": {"notes_on_several_methods": [{"methods": ["BLYP", "PBE", "revPBE", "RPBE", "revPBE+D3", "B3LYP", "HSE06"], "note": "Its relaxed structure has space group I4_1/a."}]}}